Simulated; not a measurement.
{"formula": "HfI2Br2", "space_group": "P2/c", "property": "band gap", "method": {"name": "HSE06, without phonons or spin–orbit coupling, but for the values that name the coupling", "program": "dft", "known_error": "In our tests on 150 semiconductors to which it gave 1 to 4 eV, HSE06 missed the measured gap by 0.3 eV on average, and was up to about 1 eV too narrow in ionic ones."}, "notes": ["HSE06's band edges were sought on its k-mesh, at points where the ground state's bands lie at or near their edges, and where its own levels pointed to a narrower gap. So a place that symmetry doesn't fix is usually taken from those bands, and is only rough.", "The change that spin–orbit coupling makes to the gap is from HSE06 made self-consistent with it.", "In our tests on 16 gaps under 4 eV, HSE06 with the coupling was 0.2 eV narrower than measured on average, and it can be 1 eV narrower in an ionic crystal.", "Coordinates of k are in the reciprocal axes of the conventional cell."], "values": {"band_gap_eV": 3.21, "gap_type": "indirect", "valence_top_at": "Γ", "conduction_bottom_at": "near k = (0.36, 0.11, −0.53)", "least_direct_gap_eV": 3.35, "least_direct_gap_at": "zone-boundary point k = (0, 0.5, 0)", "band_gap_with_spin_orbit_eV": 2.99, "least_direct_gap_with_spin_orbit_eV": 3.16}, "structure": {"cell": {"a": 7.054, "b": 7.872, "c": 6.963, "beta": 109.5}, "sites": [["Hf", "2e", 0, 0.1682, 0.25], ["I", "4g", 0.2402, 0.1223, 0.9956], ["Br", "4g", 0.2442, 0.3691, 0.4738]], "relaxed_in": "r²SCAN+rVV10", "starting_structure": "a calculated one, made by putting other elements into a structure from the Materials Project or the Crystallography Open Database and relaxing it with the learned potential PET-OMat"}, "ground_state": {"method": "r²SCAN+rVV10", "program": "dft", "energy_above_hull_meV_per_atom": 8, "band_gap_eV": 2.61, "band_gap_with_spin_orbit_eV": 2.41, "magnetic_order": "none"}, "run_times": {"this_property": ["HSE06 single point with band energies, 2 runs (10 atoms): 17 s (12 k-points, bands at 2 k-points) and 37 s (36 k-points, bands at 9 k-points) on 16 vCPUs (Intel Xeon).", "HSE06+SOC single point with band energies (10 atoms, 12 k-points, bands at 2 k-points): 68 s on 32 vCPUs (Intel Xeon).", "Together these used 51 vCPU-minutes."]}}